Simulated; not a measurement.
{"formula": "MgNiO2", "space_group": "R-3m", "property": "band gap", "method": {"name": "HSE06, without phonons or spin–orbit coupling", "program": "dft", "known_error": "In our tests on 44 magnetic insulators of 3d metals, HSE06 missed the measured gap, mostly an edge of absorption, by 0.7 eV on average, and was usually too wide."}, "notes": ["Whether the gap is direct is judged in the zone of the magnetic cell, which is twice as large as the crystal's primitive cell and folds its bands.", "Excitations within a partly filled d shell can absorb light far below this gap.", "The remaining notes are on the crystal's structure and ground state.", "r²SCAN+U can choose the wrong magnetic order, or give one to a crystal that really has none."], "structure": {"cell": {"a": 2.976, "c": 14.412}, "sites": [["Mg", "3a", 0, 0, 0], ["Ni", "3b", 0, 0, 0.5], ["O", "6c", 0, 0, 0.251]], "relaxed_in": "r²SCAN+U (U = 2.4 eV on Ni)", "starting_structure": "a calculated one from the Open Quantum Materials Database"}, "values": {"band_gap_eV": 5.13, "gap_type": "indirect", "least_direct_gap_eV": 5.22, "sizes_of_the_largest_moments_within_atomic_spheres_μB": {"Ni": 1.71, "O": 0.13}}, "ground_state": {"method": "r²SCAN+U", "program": "dft", "energy_above_hull_meV_per_atom": 10, "band_gap_eV": 3.92, "magnetic_order": "antiferromagnetic"}, "run_times": {"this_property": ["HSE06 single point with band energies (8 atoms, 100 k-points, bands at 5 k-points, spin-polarised): 13 s on 16 vCPUs (AMD EPYC)."]}}